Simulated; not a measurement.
{"formula": "RhF3", "space_group": "Fd-3m", "property": "band gap", "method": {"name": "HSE06, without phonons or spin–orbit coupling, but for the values that name the coupling", "program": "dft"}, "notes": ["If this gap lies between the filled and the empty d levels of Rh, excitations within that shell can absorb light far below it.", "The change that spin–orbit coupling makes to the gap is from HSE06 made self-consistent with it."], "values": {"band_gap_eV": 3.18, "gap_type": "direct", "valence_top_at": "Γ", "conduction_bottom_at": "Γ", "least_direct_gap_eV": 3.18, "band_gap_with_spin_orbit_eV": 3.06, "least_direct_gap_with_spin_orbit_eV": 3.06}, "structure": {"origin_choice": 2, "cell": {"a": 10.27}, "sites": [["Rh", "16c", 0, 0, 0], ["F", "48f", 0.3261, 0.125, 0.125]], "relaxed_in": "r²SCAN", "starting_structure": "a calculated one from the Open Quantum Materials Database"}, "ground_state": {"method": "r²SCAN", "program": "dft", "energy_above_hull_meV_per_atom": 31, "band_gap_eV": 1.38, "magnetic_order": "none"}, "notes_on_the_results": {"notes": ["The valence bands are as high at L, to within 0.01 eV.", "The remaining notes are on the crystal's structure and ground state.", "The crystal lies 31 meV per atom above another structure of this formula, a measured one (COD 2310599) in space group R-3c."], "on_the_method": {"known_error": "In our tests on 13 compounds of Ru, Rh or Os without moments, to which it gave under 2.3 eV, HSE06's gap was always wider than the measured one, by 0.35 eV on average."}}, "run_times": {"this_property": ["HSE06 single point (16 atoms, 4×4×4 k-mesh): 20 s on 16 vCPUs (AMD EPYC).", "r²SCAN+SOC single point with band energies (16 atoms, 3×3×3 k-mesh, with a search for the band edges over many further k-points): 6 s on 16 vCPUs (AMD EPYC).", "HSE06+SOC single point (16 atoms, 4×4×4 k-mesh): 3.1 min on 16 vCPUs (AMD EPYC).", "Together these used 57 vCPU-minutes."]}}